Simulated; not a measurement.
{"material": "amorphous La₀.₆Si₀.₄O₁.₀₃N₀.₄₄ on GaN", "family": "amorphous insulators on GaN and silicon carbide", "design": {"channel": "GaN", "host": "La", "guest": "Si", "share": 0.4, "nitrogen": 0.3}, "what": "one periodic stack of amorphous La₀.₆Si₀.₄O₁.₀₃N₀.₄₄ and GaN(0001), with two interfaces", "formula": "Ga120La27H18N143O51Si18", "method": "Quenched from the melt with the learned potential PET-MAD, and partly relaxed in r²SCAN with the channel's inner planes held. The barriers use this stack's line-up, HSE06 edges for the channel, and dielectric-dependent PBE0 edges for the vibrating glass. The channel is two mirrored halves, whose backs are capped with hydrogen and face each other across a gap.", "check_against_measurements": {"summary": "Barriers for holes were compared with 18 photoemission values from three groups, mostly of simple oxides on GaN. A change of insulator within one group's values was 0.63 eV off, against 1.03 eV for predicting no change, but among the metal oxides alone it was hardly better than predicting no change. Barriers for electrons failed the same check (1.6 eV off, no better than no change), and oxynitrides, the interface's own dipole and the other properties are unchecked.", "properties": {"barrier for holes": {"bar": "missed, with an error in a change of 0.63 eV, where 0.5 was allowed and predicting no change gives 1.03", "least_change_taken_as_resolved": "0.65 eV"}}, "failed": {"barrier for electrons": "an error in a change of 1.63 eV, against a bar of 0.50 and 1.60 for predicting no change"}}, "known_limit": "Against 12 measured cases on GaN and SiC, ten of this method's conduction edges were within about 0.8 eV, as often high as low. MgO's was about 3 eV too low, and that of an oxide of Al and Ti 1.5 eV too high. So a change in the barrier for electrons between insulators was no better than predicting none.", "caveats": ["By our own rule, a cell is partly crystallised if its cations' strongest Bragg peak is over half a perfect crystal's. Glassy ones have 0.15 to 0.4 of it, and some lie between.", "The hybrid's gaps of these glasses can miss those of real films by about 2 eV either way. Silica's is 9.9 eV against a measured 8.9 (Afanas'ev and Stesmans, 2000), and MgO's barriers on GaN are 2.3 eV for holes and 0.1 for electrons, against a measured 1.2 and 2.8 (Supardan and colleagues, 2019)."], "against_photoemission": "This very pair wasn't compared. In the check's La₂O₃ on GaN, the barrier for holes is 0.97 eV below one group's measured value. Nitrogen moves the valence edge, and this design may miss by another amount.", "quench_ps": 13.8, "partly_crystallised": false, "strongest_bragg_peak_of_the_cations": 0.169, "barriers_ev": {"electrons": 1.169, "holes": 0.091}, "r2scan_gap_at_one_k_point_ev": 1.477, "largest_force_left_ev_angstrom": 0.735, "structure_from_learned_potential": {"lattice_angstrom": [[9.567, 5.524, 0.0], [-9.567, 5.524, 0.0], [0.0, 0.0, 47.785]], "sites_fractional": [["Ga", 0.0048, 0.5045, 0.588], ["Ga", 0.1651, 0.8354, 0.5773], ["Ga", 0.9971, 0.0054, 0.5872], ["Ga", 0.1633, 0.3311, 0.5871], ["Ga", 0.3407, 0.6672, 0.589], ["Ga", 0.3227, 0.1644, 0.583], ["Ga", 0.5117, 0.4885, 0.589], ["Ga", 0.6633, 0.8388, 0.5868], ["Ga", 0.4934, 0.0004, 0.5883], ["Ga", 0.6518, 0.3394, 0.587], ["Ga", 0.8352, 0.6731, 0.5924], ["Ga", 0.829, 0.1848, 0.5885], ["N", 0.1708, 0.6691, 0.5738], ["N", 0.3311, 0.0019, 0.5719], ["N", 0.1577, 0.1643, 0.5716], ["N", 0.3399, 0.4983, 0.576], ["N", 0.4964, 0.8361, 0.5725], ["N", 0.4872, 0.3247, 0.5701], ["N", 0.6696, 0.6693, 0.5756], ["N", 0.8332, 0.0112, 0.5755], ["N", 0.6569, 0.1712, 0.5742], ["N", 0.8351, 0.5055, 0.5762], ["N", 0.9965, 0.8369, 0.5743], ["N", 0.001, 0.3401, 0.5735], ["Ga", 0.1676, 0.6638, 0.532], ["Ga", 0.3365, 0.0026, 0.5311], ["Ga", 0.1651, 0.1666, 0.5317], ["Ga", 0.3352, 0.4997, 0.5341], ["Ga", 0.4992, 0.8335, 0.5327], ["Ga", 0.4994, 0.3334, 0.5309], ["Ga", 0.6667, 0.6665, 0.534], ["Ga", 0.833, 0.0021, 0.5336], ["Ga", 0.6652, 0.1671, 0.5333], ["Ga", 0.8339, 0.5011, 0.5341], ["Ga", 0.9959, 0.8333, 0.5321], ["Ga", 0.9999, 0.3336, 0.5329], ["N", 0.0, 0.5, 0.5194], ["N", 0.1667, 0.8333, 0.5194], ["N", 0.0, 0.0, 0.5194], ["N", 0.1667, 0.3333, 0.5194], ["N", 0.3333, 0.6667, 0.5194], ["N", 0.3333, 0.1667, 0.5194], ["N", 0.5, 0.5, 0.5194], ["N", 0.6667, 0.8333, 0.5194], ["N", 0.5, 0.0, 0.5194], ["N", 0.6667, 0.3333, 0.5194], ["N", 0.8333, 0.6667, 0.5194], ["N", 0.8333, 0.1667, 0.5194], ["Ga", 0.0, 0.5, 0.4785], ["Ga", 0.1667, 0.8333, 0.4785], ["Ga", 0.0, 0.0, 0.4785], ["Ga", 0.1667, 0.3333, 0.4785], ["Ga", 0.3333, 0.6667, 0.4785], ["Ga", 0.3333, 0.1667, 0.4785], ["Ga", 0.5, 0.5, 0.4785], ["Ga", 0.6667, 0.8333, 0.4785], ["Ga", 0.5, 0.0, 0.4785], ["Ga", 0.6667, 0.3333, 0.4785], ["Ga", 0.8333, 0.6667, 0.4785], ["Ga", 0.8333, 0.1667, 0.4785], ["N", 0.1667, 0.6667, 0.4651], ["N", 0.3333, 1.0, 0.4651], ["N", 0.1667, 0.1667, 0.4651], ["N", 0.3333, 0.5, 0.4651], ["N", 0.5, 0.8333, 0.4651], ["N", 0.5, 0.3333, 0.4651], ["N", 0.6667, 0.6667, 0.4651], ["N", 0.8333, 1.0, 0.4651], ["N", 0.6667, 0.1667, 0.4651], ["N", 0.8333, 0.5, 0.4651], ["N", 0.0, 0.8333, 0.4651], ["N", 1.0, 0.3333, 0.4651], ["Ga", 0.1667, 0.6667, 0.4241], ["Ga", 0.3333, 1.0, 0.4241], ["Ga", 0.1667, 0.1667, 0.4241], ["Ga", 0.3333, 0.5, 0.4241], ["Ga", 0.5, 0.8333, 0.4241], ["Ga", 0.5, 0.3333, 0.4241], ["Ga", 0.6667, 0.6667, 0.4241], ["Ga", 0.8333, 1.0, 0.4241], ["Ga", 0.6667, 0.1667, 0.4241], ["Ga", 0.8333, 0.5, 0.4241], ["Ga", 0.0, 0.8333, 0.4241], ["Ga", 1.0, 0.3333, 0.4241], ["N", 0.0, 0.5, 0.4107], ["N", 0.1667, 0.8333, 0.4107], ["N", 0.0, 0.0, 0.4107], ["N", 0.1667, 0.3333, 0.4107], ["N", 0.3333, 0.6667, 0.4107], ["N", 0.3333, 0.1667, 0.4107], ["N", 0.5, 0.5, 0.4107], ["N", 0.6667, 0.8333, 0.4107], ["N", 0.5, 0.0, 0.4107], ["N", 0.6667, 0.3333, 0.4107], ["N", 0.8333, 0.6667, 0.4107], ["N", 0.8333, 0.1667, 0.4107], ["Ga", 0.0, 0.5, 0.3698], ["Ga", 0.1667, 0.8333, 0.3698], ["Ga", 0.0, 0.0, 0.3698], ["Ga", 0.1667, 0.3333, 0.3698], ["Ga", 0.3333, 0.6667, 0.3698], ["Ga", 0.3333, 0.1667, 0.3698], ["Ga", 0.5, 0.5, 0.3698], ["Ga", 0.6667, 0.8333, 0.3698], ["Ga", 0.5, 0.0, 0.3698], ["Ga", 0.6667, 0.3333, 0.3698], ["Ga", 0.8333, 0.6667, 0.3698], ["Ga", 0.8333, 0.1667, 0.3698], ["N", 0.1667, 0.6667, 0.3564], ["N", 0.3333, 1.0, 0.3564], ["N", 0.1667, 0.1667, 0.3564], ["N", 0.3333, 0.5, 0.3564], ["N", 0.5, 0.8333, 0.3564], ["N", 0.5, 0.3333, 0.3564], ["N", 0.6667, 0.6667, 0.3564], ["N", 0.8333, 1.0, 0.3564], ["N", 0.6667, 0.1667, 0.3564], ["N", 0.8333, 0.5, 0.3564], ["N", 0.0, 0.8333, 0.3564], ["N", 1.0, 0.3333, 0.3564], ["H", 0.3333, 1.0, 0.335], ["H", 0.1667, 0.1667, 0.335], ["H", 0.3333, 0.5, 0.335], ["H", 0.5, 0.8333, 0.335], ["H", 0.6667, 0.6667, 0.335], ["H", 0.6667, 0.1667, 0.335], ["H", 0.8333, 0.5, 0.335], ["H", 0.0, 0.8333, 0.335], ["H", 1.0, 0.3333, 0.335], ["Ga", 0.9927, 0.4917, 0.9999], ["Ga", 0.1726, 0.8315, 0.0005], ["Ga", 0.98, 0.994, 0.0004], ["Ga", 0.173, 0.3387, 0.0001], ["Ga", 0.3382, 0.6698, 0.002], ["Ga", 0.3228, 0.1592, 0.9957], ["Ga", 0.5057, 0.5071, 0.0025], ["Ga", 0.6935, 0.8424, 0.9986], ["Ga", 0.5059, 0.0001, 0.0017], ["Ga", 0.663, 0.3321, 0.0013], ["Ga", 0.8469, 0.6683, 0.995], ["Ga", 0.8338, 0.1669, 0.0051], ["N", 0.1634, 0.6608, 0.013], ["N", 0.3364, 0.0016, 0.0127], ["N", 0.1595, 0.1629, 0.0109], ["N", 0.3366, 0.5028, 0.015], ["N", 0.5125, 0.8342, 0.0128], ["N", 0.4923, 0.3294, 0.0113], ["N", 0.6801, 0.6694, 0.0125], ["N", 0.8323, 0.0057, 0.0182], ["N", 0.6647, 0.1685, 0.0151], ["N", 0.8314, 0.4985, 0.0133], ["N", 0.0069, 0.8367, 0.0121], ["N", 0.0059, 0.3351, 0.0139], ["Ga", 0.1657, 0.6657, 0.0544], ["Ga", 0.3335, 0.0009, 0.054], ["Ga", 0.1656, 0.1657, 0.0532], ["Ga", 0.3334, 0.5001, 0.0553], ["Ga", 0.5031, 0.8338, 0.0541], ["Ga", 0.4982, 0.3318, 0.0537], ["Ga", 0.67, 0.6683, 0.0537], ["Ga", 0.8331, 0.9998, 0.057], ["Ga", 0.6659, 0.1669, 0.0555], ["Ga", 0.8333, 0.501, 0.054], ["Ga", 0.0002, 0.8331, 0.0535], ["Ga", 0.0018, 0.3344, 0.0549], ["N", 0.0, 0.5, 0.0677], ["N", 0.1667, 0.8333, 0.0677], ["N", 0.0, 0.0, 0.0677], ["N", 0.1667, 0.3333, 0.0677], ["N", 0.3333, 0.6667, 0.0677], ["N", 0.3333, 0.1667, 0.0677], ["N", 0.5, 0.5, 0.0677], ["N", 0.6667, 0.8333, 0.0677], ["N", 0.5, 0.0, 0.0677], ["N", 0.6667, 0.3333, 0.0677], ["N", 0.8333, 0.6667, 0.0677], ["N", 0.8333, 0.1667, 0.0677], ["Ga", 0.0, 0.5, 0.1087], ["Ga", 0.1667, 0.8333, 0.1087], ["Ga", 0.0, 0.0, 0.1087], ["Ga", 0.1667, 0.3333, 0.1087], ["Ga", 0.3333, 0.6667, 0.1087], ["Ga", 0.3333, 0.1667, 0.1087], ["Ga", 0.5, 0.5, 0.1087], ["Ga", 0.6667, 0.8333, 0.1087], ["Ga", 0.5, 0.0, 0.1087], ["Ga", 0.6667, 0.3333, 0.1087], ["Ga", 0.8333, 0.6667, 0.1087], ["Ga", 0.8333, 0.1667, 0.1087], ["N", 0.1667, 0.6667, 0.1221], ["N", 0.3333, 1.0, 0.1221], ["N", 0.1667, 0.1667, 0.1221], ["N", 0.3333, 0.5, 0.1221], ["N", 0.5, 0.8333, 0.1221], ["N", 0.5, 0.3333, 0.1221], ["N", 0.6667, 0.6667, 0.1221], ["N", 0.8333, 1.0, 0.1221], ["N", 0.6667, 0.1667, 0.1221], ["N", 0.8333, 0.5, 0.1221], ["N", 0.0, 0.8333, 0.1221], ["N", 1.0, 0.3333, 0.1221], ["Ga", 0.1667, 0.6667, 0.1631], ["Ga", 0.3333, 1.0, 0.1631], ["Ga", 0.1667, 0.1667, 0.1631], ["Ga", 0.3333, 0.5, 0.1631], ["Ga", 0.5, 0.8333, 0.1631], ["Ga", 0.5, 0.3333, 0.1631], ["Ga", 0.6667, 0.6667, 0.1631], ["Ga", 0.8333, 1.0, 0.1631], ["Ga", 0.6667, 0.1667, 0.1631], ["Ga", 0.8333, 0.5, 0.1631], ["Ga", 0.0, 0.8333, 0.1631], ["Ga", 1.0, 0.3333, 0.1631], ["N", 0.0, 0.5, 0.1764], ["N", 0.1667, 0.8333, 0.1764], ["N", 0.0, 0.0, 0.1764], ["N", 0.1667, 0.3333, 0.1764], ["N", 0.3333, 0.6667, 0.1764], ["N", 0.3333, 0.1667, 0.1764], ["N", 0.5, 0.5, 0.1764], ["N", 0.6667, 0.8333, 0.1764], ["N", 0.5, 0.0, 0.1764], ["N", 0.6667, 0.3333, 0.1764], ["N", 0.8333, 0.6667, 0.1764], ["N", 0.8333, 0.1667, 0.1764], ["Ga", 0.0, 0.5, 0.2174], ["Ga", 0.1667, 0.8333, 0.2174], ["Ga", 0.0, 0.0, 0.2174], ["Ga", 0.1667, 0.3333, 0.2174], ["Ga", 0.3333, 0.6667, 0.2174], ["Ga", 0.3333, 0.1667, 0.2174], ["Ga", 0.5, 0.5, 0.2174], ["Ga", 0.6667, 0.8333, 0.2174], ["Ga", 0.5, 0.0, 0.2174], ["Ga", 0.6667, 0.3333, 0.2174], ["Ga", 0.8333, 0.6667, 0.2174], ["Ga", 0.8333, 0.1667, 0.2174], ["N", 0.1667, 0.6667, 0.2308], ["N", 0.3333, 1.0, 0.2308], ["N", 0.1667, 0.1667, 0.2308], ["N", 0.3333, 0.5, 0.2308], ["N", 0.5, 0.8333, 0.2308], ["N", 0.5, 0.3333, 0.2308], ["N", 0.6667, 0.6667, 0.2308], ["N", 0.8333, 1.0, 0.2308], ["N", 0.6667, 0.1667, 0.2308], ["N", 0.8333, 0.5, 0.2308], ["N", 0.0, 0.8333, 0.2308], ["N", 1.0, 0.3333, 0.2308], ["H", 0.3333, 1.0, 0.2521], ["H", 0.1667, 0.1667, 0.2521], ["H", 0.3333, 0.5, 0.2521], ["H", 0.5, 0.8333, 0.2521], ["H", 0.6667, 0.6667, 0.2521], ["H", 0.6667, 0.1667, 0.2521], ["H", 0.8333, 0.5, 0.2521], ["H", 0.0, 0.8333, 0.2521], ["H", 1.0, 0.3333, 0.2521], ["N", 0.0186, 0.5281, 0.7521], ["La", 0.1308, 0.951, 0.8653], ["Si", 0.8617, 0.521, 0.7449], ["O", 0.2812, 0.1374, 0.6214], ["O", 0.9375, 0.1848, 0.692], ["O", 0.3734, 0.8532, 0.9168], ["N", 0.5221, 0.2287, 0.7274], ["O", 0.1328, 0.5939, 0.8721], ["O", 0.8927, 0.3278, 0.8678], ["N", 0.8761, 0.6759, 0.7356], ["N", 0.8729, 0.7078, 0.6325], ["Si", 0.4585, 0.9007, 0.773], ["O", 0.6013, 0.4222, 0.6856], ["Si", 0.9379, 0.8561, 0.6526], ["O", 0.3367, 0.4629, 0.8137], ["O", 0.3733, 0.529, 0.9183], ["O", 0.3868, 0.7659, 0.8433], ["O", 0.0825, 0.8172, 0.9028], ["O", 0.0707, 0.4076, 0.9106], ["Si", 0.0674, 0.4256, 0.8772], ["La", 0.437, 0.1545, 0.656], ["O", 0.4091, 0.5585, 0.6801], ["N", 0.8929, 0.666, 0.9564], ["O", 0.0177, 0.0049, 0.6303], ["La", 0.2062, 0.2769, 0.9138], ["Si", 0.7291, 0.7825, 0.8748], ["N", 0.7298, 0.4133, 0.7673], ["Si", 0.1778, 0.3794, 0.827], ["N", 0.6096, 0.8929, 0.7686], ["La", 0.038, 0.053, 0.7048], ["O", 0.2099, 0.8259, 0.9607], ["O", 0.5983, 0.2678, 0.8228], ["O", 0.4939, 0.3567, 0.9104], ["La", 0.1635, 0.0856, 0.7877], ["O", 0.7582, 0.7667, 0.9077], ["N", 0.346, 0.6813, 0.6291], ["La", 0.1754, 0.7689, 0.6443], ["Si", 0.3565, 0.831, 0.9505], ["O", 0.2864, 0.1382, 0.8889], ["N", 0.606, 0.4246, 0.6203], ["O", 0.746, 0.7119, 0.8006], ["O", 0.4853, 0.014, 0.7984], ["O", 0.2286, 0.0515, 0.7354], ["O", 0.9053, 0.6162, 0.8255], ["La", 0.1907, 0.4697, 0.6568], ["O", 0.9433, 0.4283, 0.9618], ["O", 0.6963, 0.9156, 0.8761], ["O", 0.6667, 0.2293, 0.6779], ["O", 0.0666, 0.8707, 0.673], ["Si", 0.3775, 0.0547, 0.7264], ["N", 0.758, 0.2181, 0.9192], ["La", 0.8003, 0.4442, 0.6443], ["O", 0.6158, 0.2412, 0.878], ["Si", 0.8004, 0.2863, 0.9516], ["Si", 0.3596, 0.5386, 0.9518], ["O", 0.3558, 0.9985, 0.6941], ["O", 0.988, 0.0678, 0.9042], ["Si", 0.7702, 0.3189, 0.8916], ["Si", 0.8795, 0.7504, 0.8215], ["O", 0.2894, 0.1318, 0.957], ["O", 0.5023, 0.5471, 0.9644], ["La", 0.5502, 0.7493, 0.8176], ["Si", 0.7749, 0.0206, 0.779], ["La", 0.2315, 0.5088, 0.7682], ["O", 0.5187, 0.4497, 0.7521], ["Si", 0.4587, 0.1393, 0.8091], ["O", 0.0951, 0.2105, 0.8162], ["O", 0.809, 0.1584, 0.9669], ["N", 0.1806, 0.6663, 0.6849], ["N", 0.4532, 0.9728, 0.6277], ["N", 0.8648, 0.8311, 0.8519], ["O", 0.8072, 0.4148, 0.7147], ["O", 0.7729, 0.9926, 0.8132], ["N", 0.3823, 0.9248, 0.7446], ["O", 0.5404, 0.8686, 0.6699], ["La", 0.7721, 0.9978, 0.9281], ["N", 0.2222, 0.1993, 0.6729], ["La", 0.6946, 0.7028, 0.7528], ["Si", 0.1681, 0.1692, 0.6391], ["O", 0.3464, 0.7453, 0.7869], ["La", 0.1685, 0.6958, 0.8235], ["La", 0.3725, 0.3891, 0.7118], ["O", 0.8215, 0.4781, 0.9022], ["La", 0.3929, 0.6975, 0.8858], ["N", 0.6437, 0.8534, 0.6249], ["La", 0.626, 0.6673, 0.6544], ["La", 0.9015, 0.0934, 0.8522], ["La", 0.1061, 0.7661, 0.72], ["La", 0.4667, 0.1482, 0.925], ["O", 0.0328, 0.5361, 0.6271], ["N", 0.8267, 0.8766, 0.6737], ["N", 0.8445, 0.9127, 0.9675], ["La", 0.4094, 0.7654, 0.7074], ["O", 0.2249, 0.3874, 0.9618], ["Si", 0.648, 0.3233, 0.7021], ["N", 0.3141, 0.0946, 0.828], ["O", 0.6671, 0.3083, 0.9618], ["O", 0.4907, 0.9749, 0.9624], ["Si", 0.4902, 0.8423, 0.6361], ["La", 0.9232, 0.2812, 0.7332], ["La", 0.47, 0.3148, 0.8599], ["O", 0.8089, 0.2419, 0.6244], ["O", 0.0366, 0.8725, 0.8103], ["La", 0.7731, 0.0662, 0.6571], ["O", 0.1518, 0.311, 0.7376], ["N", 0.3403, 0.6762, 0.9614], ["La", 0.8351, 0.3799, 0.8072], ["N", 0.093, 0.4634, 0.8141], ["O", 0.8149, 0.1847, 0.776], ["N", 0.136, 0.2879, 0.6249], ["O", 0.4234, 0.612, 0.7376], ["O", 0.8886, 0.9981, 0.7602], ["La", 0.6786, 0.5539, 0.931], ["Si", 0.5597, 0.3307, 0.7585], ["La", 0.0428, 0.6093, 0.9259], ["O", 0.4392, 0.2126, 0.7795], ["O", 0.5798, 0.6511, 0.8636], ["N", 0.1604, 0.3558, 0.863], ["La", 0.0301, 0.9031, 0.9415]]}, "structure_after_r2scan": {"lattice_angstrom": [[9.567, 5.524, 0.0], [-9.567, 5.524, 0.0], [0.0, 0.0, 47.785]], "sites_fractional": [["Ga", 0.0035, 0.5014, 0.5879], ["Ga", 0.1656, 0.8341, 0.578], ["Ga", 0.9986, 0.0032, 0.5872], ["Ga", 0.1631, 0.3279, 0.5872], ["Ga", 0.339, 0.6651, 0.5891], ["Ga", 0.325, 0.1642, 0.5833], ["Ga", 0.5129, 0.4886, 0.5891], ["Ga", 0.6636, 0.837, 0.5869], ["Ga", 0.4938, 0.998, 0.5885], ["Ga", 0.6537, 0.3398, 0.5869], ["Ga", 0.8351, 0.6699, 0.5925], ["Ga", 0.8291, 0.1813, 0.5891], ["N", 0.1698, 0.6671, 0.5738], ["N", 0.3318, 0.0008, 0.5721], ["N", 0.1594, 0.1622, 0.5716], ["N", 0.3392, 0.4965, 0.5759], ["N", 0.4963, 0.8341, 0.5725], ["N", 0.4885, 0.3245, 0.5701], ["N", 0.6704, 0.6683, 0.5754], ["N", 0.8343, 0.0094, 0.5755], ["N", 0.6579, 0.17, 0.5744], ["N", 0.8359, 0.5042, 0.5755], ["N", 0.9967, 0.8348, 0.5741], ["N", 0.0006, 0.3373, 0.5735], ["Ga", 0.1675, 0.6639, 0.5323], ["Ga", 0.3363, 0.0023, 0.5314], ["Ga", 0.1653, 0.1665, 0.5319], ["Ga", 0.3353, 0.4994, 0.5343], ["Ga", 0.4992, 0.8334, 0.5328], ["Ga", 0.4994, 0.3334, 0.531], ["Ga", 0.667, 0.6664, 0.5341], ["Ga", 0.8333, 0.0021, 0.5338], ["Ga", 0.6653, 0.1671, 0.5336], ["Ga", 0.834, 0.5012, 0.5341], ["Ga", 0.9961, 0.8331, 0.5324], ["Ga", 0.9997, 0.3333, 0.5331], ["N", 0.0, 0.5, 0.5194], ["N", 0.1667, 0.8333, 0.5194], ["N", 0.0, 0.0, 0.5194], ["N", 0.1667, 0.3333, 0.5194], ["N", 0.3333, 0.6667, 0.5194], ["N", 0.3333, 0.1667, 0.5194], ["N", 0.5, 0.5, 0.5194], ["N", 0.6667, 0.8333, 0.5194], ["N", 0.5, 0.0, 0.5194], ["N", 0.6667, 0.3333, 0.5194], ["N", 0.8333, 0.6667, 0.5194], ["N", 0.8333, 0.1667, 0.5194], ["Ga", 0.0, 0.5, 0.4785], ["Ga", 0.1667, 0.8333, 0.4785], ["Ga", 0.0, 0.0, 0.4785], ["Ga", 0.1667, 0.3333, 0.4785], ["Ga", 0.3333, 0.6667, 0.4785], ["Ga", 0.3333, 0.1667, 0.4785], ["Ga", 0.5, 0.5, 0.4785], ["Ga", 0.6667, 0.8333, 0.4785], ["Ga", 0.5, 0.0, 0.4785], ["Ga", 0.6667, 0.3333, 0.4785], ["Ga", 0.8333, 0.6667, 0.4785], ["Ga", 0.8333, 0.1667, 0.4785], ["N", 0.1667, 0.6667, 0.4651], ["N", 0.3333, 1.0, 0.4651], ["N", 0.1667, 0.1667, 0.4651], ["N", 0.3333, 0.5, 0.4651], ["N", 0.5, 0.8333, 0.4651], ["N", 0.5, 0.3333, 0.4651], ["N", 0.6667, 0.6667, 0.4651], ["N", 0.8333, 1.0, 0.4651], ["N", 0.6667, 0.1667, 0.4651], ["N", 0.8333, 0.5, 0.4651], ["N", 0.0, 0.8333, 0.4651], ["N", 1.0, 0.3333, 0.4651], ["Ga", 0.1667, 0.6667, 0.4241], ["Ga", 0.3333, 1.0, 0.4241], ["Ga", 0.1667, 0.1667, 0.4241], ["Ga", 0.3333, 0.5, 0.4241], ["Ga", 0.5, 0.8333, 0.4241], ["Ga", 0.5, 0.3333, 0.4241], ["Ga", 0.6667, 0.6667, 0.4241], ["Ga", 0.8333, 1.0, 0.4241], ["Ga", 0.6667, 0.1667, 0.4241], ["Ga", 0.8333, 0.5, 0.4241], ["Ga", 0.0, 0.8333, 0.4241], ["Ga", 1.0, 0.3333, 0.4241], ["N", 0.0, 0.5, 0.4107], ["N", 0.1667, 0.8333, 0.4107], ["N", 0.0, 0.0, 0.4107], ["N", 0.1667, 0.3333, 0.4107], ["N", 0.3333, 0.6667, 0.4107], ["N", 0.3333, 0.1667, 0.4107], ["N", 0.5, 0.5, 0.4107], ["N", 0.6667, 0.8333, 0.4107], ["N", 0.5, 0.0, 0.4107], ["N", 0.6667, 0.3333, 0.4107], ["N", 0.8333, 0.6667, 0.4107], ["N", 0.8333, 0.1667, 0.4107], ["Ga", 0.0, 0.5, 0.3698], ["Ga", 0.1667, 0.8333, 0.3698], ["Ga", 0.0, 0.0, 0.3698], ["Ga", 0.1667, 0.3333, 0.3698], ["Ga", 0.3333, 0.6667, 0.3698], ["Ga", 0.3333, 0.1667, 0.3698], ["Ga", 0.5, 0.5, 0.3698], ["Ga", 0.6667, 0.8333, 0.3698], ["Ga", 0.5, 0.0, 0.3698], ["Ga", 0.6667, 0.3333, 0.3698], ["Ga", 0.8333, 0.6667, 0.3698], ["Ga", 0.8333, 0.1667, 0.3698], ["N", 0.1667, 0.6667, 0.3564], ["N", 0.3333, 1.0, 0.3564], ["N", 0.1667, 0.1667, 0.3564], ["N", 0.3333, 0.5, 0.3564], ["N", 0.5, 0.8333, 0.3564], ["N", 0.5, 0.3333, 0.3564], ["N", 0.6667, 0.6667, 0.3564], ["N", 0.8333, 1.0, 0.3564], ["N", 0.6667, 0.1667, 0.3564], ["N", 0.8333, 0.5, 0.3564], ["N", 0.0, 0.8333, 0.3564], ["N", 1.0, 0.3333, 0.3564], ["H", 0.3333, 1.0, 0.335], ["H", 0.1667, 0.1667, 0.335], ["H", 0.3333, 0.5, 0.335], ["H", 0.5, 0.8333, 0.335], ["H", 0.6667, 0.6667, 0.335], ["H", 0.6667, 0.1667, 0.335], ["H", 0.8333, 0.5, 0.335], ["H", 0.0, 0.8333, 0.335], ["H", 1.0, 0.3333, 0.335], ["Ga", 0.9888, 0.4896, 1.0], ["Ga", 0.1696, 0.8307, 0.9997], ["Ga", 0.9765, 0.9934, 0.0], ["Ga", 0.1712, 0.3379, 0.9999], ["Ga", 0.3356, 0.6687, 0.0022], ["Ga", 0.3204, 0.1585, 0.9953], ["Ga", 0.504, 0.5066, 0.003], ["Ga", 0.6894, 0.8419, 0.9987], ["Ga", 0.5032, 0.9992, 0.0009], ["Ga", 0.6597, 0.3312, 0.001], ["Ga", 0.8404, 0.666, 0.9942], ["Ga", 0.8307, 0.1654, 0.005], ["N", 0.1604, 0.6599, 0.0129], ["N", 0.3341, 0.0004, 0.0124], ["N", 0.1578, 0.1624, 0.011], ["N", 0.3344, 0.502, 0.0151], ["N", 0.5096, 0.8345, 0.013], ["N", 0.4899, 0.3285, 0.0116], ["N", 0.6771, 0.6696, 0.013], ["N", 0.8299, 0.0053, 0.0184], ["N", 0.6616, 0.1675, 0.015], ["N", 0.8283, 0.4972, 0.0133], ["N", 0.0037, 0.8354, 0.0115], ["N", 0.0035, 0.3336, 0.0138], ["Ga", 0.1651, 0.6656, 0.0542], ["Ga", 0.3333, 0.0007, 0.0536], ["Ga", 0.1652, 0.1655, 0.053], ["Ga", 0.3331, 0.5001, 0.0552], ["Ga", 0.5032, 0.8343, 0.054], ["Ga", 0.4978, 0.3315, 0.0536], ["Ga", 0.67, 0.6686, 0.0537], ["Ga", 0.833, 0.9999, 0.057], ["Ga", 0.6652, 0.1665, 0.0552], ["Ga", 0.8326, 0.5009, 0.0538], ["Ga", 0.9998, 0.8329, 0.0531], ["Ga", 0.0016, 0.3342, 0.0546], ["N", 0.0, 0.5, 0.0677], ["N", 0.1667, 0.8333, 0.0677], ["N", 0.0, 0.0, 0.0677], ["N", 0.1667, 0.3333, 0.0677], ["N", 0.3333, 0.6667, 0.0677], ["N", 0.3333, 0.1667, 0.0677], ["N", 0.5, 0.5, 0.0677], ["N", 0.6667, 0.8333, 0.0677], ["N", 0.5, 0.0, 0.0677], ["N", 0.6667, 0.3333, 0.0677], ["N", 0.8333, 0.6667, 0.0677], ["N", 0.8333, 0.1667, 0.0677], ["Ga", 0.0, 0.5, 0.1087], ["Ga", 0.1667, 0.8333, 0.1087], ["Ga", 0.0, 0.0, 0.1087], ["Ga", 0.1667, 0.3333, 0.1087], ["Ga", 0.3333, 0.6667, 0.1087], ["Ga", 0.3333, 0.1667, 0.1087], ["Ga", 0.5, 0.5, 0.1087], ["Ga", 0.6667, 0.8333, 0.1087], ["Ga", 0.5, 0.0, 0.1087], ["Ga", 0.6667, 0.3333, 0.1087], ["Ga", 0.8333, 0.6667, 0.1087], ["Ga", 0.8333, 0.1667, 0.1087], ["N", 0.1667, 0.6667, 0.1221], ["N", 0.3333, 1.0, 0.1221], ["N", 0.1667, 0.1667, 0.1221], ["N", 0.3333, 0.5, 0.1221], ["N", 0.5, 0.8333, 0.1221], ["N", 0.5, 0.3333, 0.1221], ["N", 0.6667, 0.6667, 0.1221], ["N", 0.8333, 1.0, 0.1221], ["N", 0.6667, 0.1667, 0.1221], ["N", 0.8333, 0.5, 0.1221], ["N", 0.0, 0.8333, 0.1221], ["N", 1.0, 0.3333, 0.1221], ["Ga", 0.1667, 0.6667, 0.1631], ["Ga", 0.3333, 1.0, 0.1631], ["Ga", 0.1667, 0.1667, 0.1631], ["Ga", 0.3333, 0.5, 0.1631], ["Ga", 0.5, 0.8333, 0.1631], ["Ga", 0.5, 0.3333, 0.1631], ["Ga", 0.6667, 0.6667, 0.1631], ["Ga", 0.8333, 1.0, 0.1631], ["Ga", 0.6667, 0.1667, 0.1631], ["Ga", 0.8333, 0.5, 0.1631], ["Ga", 0.0, 0.8333, 0.1631], ["Ga", 1.0, 0.3333, 0.1631], ["N", 0.0, 0.5, 0.1764], ["N", 0.1667, 0.8333, 0.1764], ["N", 0.0, 0.0, 0.1764], ["N", 0.1667, 0.3333, 0.1764], ["N", 0.3333, 0.6667, 0.1764], ["N", 0.3333, 0.1667, 0.1764], ["N", 0.5, 0.5, 0.1764], ["N", 0.6667, 0.8333, 0.1764], ["N", 0.5, 0.0, 0.1764], ["N", 0.6667, 0.3333, 0.1764], ["N", 0.8333, 0.6667, 0.1764], ["N", 0.8333, 0.1667, 0.1764], ["Ga", 0.0, 0.5, 0.2174], ["Ga", 0.1667, 0.8333, 0.2174], ["Ga", 0.0, 0.0, 0.2174], ["Ga", 0.1667, 0.3333, 0.2174], ["Ga", 0.3333, 0.6667, 0.2174], ["Ga", 0.3333, 0.1667, 0.2174], ["Ga", 0.5, 0.5, 0.2174], ["Ga", 0.6667, 0.8333, 0.2174], ["Ga", 0.5, 0.0, 0.2174], ["Ga", 0.6667, 0.3333, 0.2174], ["Ga", 0.8333, 0.6667, 0.2174], ["Ga", 0.8333, 0.1667, 0.2174], ["N", 0.1667, 0.6667, 0.2308], ["N", 0.3333, 1.0, 0.2308], ["N", 0.1667, 0.1667, 0.2308], ["N", 0.3333, 0.5, 0.2308], ["N", 0.5, 0.8333, 0.2308], ["N", 0.5, 0.3333, 0.2308], ["N", 0.6667, 0.6667, 0.2308], ["N", 0.8333, 1.0, 0.2308], ["N", 0.6667, 0.1667, 0.2308], ["N", 0.8333, 0.5, 0.2308], ["N", 0.0, 0.8333, 0.2308], ["N", 1.0, 0.3333, 0.2308], ["H", 0.3333, 1.0, 0.2521], ["H", 0.1667, 0.1667, 0.2521], ["H", 0.3333, 0.5, 0.2521], ["H", 0.5, 0.8333, 0.2521], ["H", 0.6667, 0.6667, 0.2521], ["H", 0.6667, 0.1667, 0.2521], ["H", 0.8333, 0.5, 0.2521], ["H", 0.0, 0.8333, 0.2521], ["H", 1.0, 0.3333, 0.2521], ["N", 0.0005, 0.5329, 0.7558], ["La", 0.1415, 0.9119, 0.8627], ["Si", 0.8441, 0.5145, 0.7453], ["O", 0.2939, 0.1461, 0.6218], ["O", 0.9364, 0.1805, 0.694], ["O", 0.3628, 0.8361, 0.916], ["N", 0.512, 0.2177, 0.7273], ["O", 0.1209, 0.5883, 0.8664], ["O", 0.8859, 0.324, 0.8681], ["N", 0.8597, 0.6667, 0.7327], ["N", 0.8779, 0.7066, 0.6322], ["Si", 0.4835, 0.8897, 0.7716], ["O", 0.6048, 0.4088, 0.6853], ["Si", 0.945, 0.8565, 0.6519], ["O", 0.3422, 0.4073, 0.8188], ["O", 0.3815, 0.5297, 0.919], ["O", 0.3806, 0.765, 0.8424], ["O", 0.0708, 0.808, 0.9044], ["O", 0.0833, 0.4314, 0.9096], ["Si", 0.0593, 0.4256, 0.876], ["La", 0.4308, 0.1326, 0.6576], ["O", 0.4095, 0.5494, 0.6781], ["N", 0.8744, 0.6584, 0.9557], ["O", 0.0281, 0.0012, 0.6291], ["La", 0.2062, 0.2733, 0.9142], ["Si", 0.7288, 0.7802, 0.8759], ["N", 0.7069, 0.4213, 0.7676], ["Si", 0.1799, 0.3531, 0.8285], ["N", 0.6417, 0.8953, 0.769], ["La", 0.032, 0.0419, 0.7055], ["O", 0.2051, 0.8195, 0.9604], ["O", 0.6019, 0.2478, 0.8217], ["O", 0.4658, 0.3374, 0.9089], ["La", 0.1595, 0.0653, 0.7879], ["O", 0.7544, 0.769, 0.9092], ["N", 0.3427, 0.6754, 0.629], ["La", 0.1683, 0.7545, 0.646], ["Si", 0.3505, 0.823, 0.9498], ["O", 0.2567, 0.1158, 0.8856], ["N", 0.613, 0.4312, 0.6197], ["O", 0.7402, 0.7097, 0.8039], ["O", 0.5017, 0.9909, 0.7993], ["O", 0.2241, 0.0214, 0.737], ["O", 0.8964, 0.6018, 0.8257], ["La", 0.1871, 0.4591, 0.6569], ["O", 0.9335, 0.4236, 0.9622], ["O", 0.6999, 0.9167, 0.8745], ["O", 0.6629, 0.2128, 0.679], ["O", 0.0712, 0.87, 0.6727], ["Si", 0.3775, 0.0364, 0.7276], ["N", 0.7522, 0.2161, 0.9191], ["La", 0.7953, 0.4367, 0.6451], ["O", 0.6047, 0.2348, 0.8781], ["Si", 0.7904, 0.2826, 0.9516], ["Si", 0.3598, 0.5368, 0.9521], ["O", 0.3542, 0.979, 0.6951], ["O", 0.9729, 0.0781, 0.9092], ["Si", 0.7605, 0.3135, 0.8911], ["Si", 0.8749, 0.7386, 0.8234], ["O", 0.2877, 0.1318, 0.9567], ["O", 0.5008, 0.542, 0.965], ["La", 0.5912, 0.8092, 0.8224], ["Si", 0.8008, 0.0368, 0.7786], ["La", 0.295, 0.4882, 0.772], ["O", 0.4632, 0.4038, 0.7576], ["Si", 0.4654, 0.1118, 0.809], ["O", 0.0987, 0.1817, 0.8209], ["O", 0.7972, 0.1544, 0.9672], ["N", 0.1666, 0.6441, 0.6861], ["N", 0.4536, 0.9676, 0.6276], ["N", 0.8676, 0.8225, 0.8539], ["O", 0.8003, 0.399, 0.717], ["O", 0.7998, 0.027, 0.8135], ["N", 0.4012, 0.9153, 0.7447], ["O", 0.5353, 0.8584, 0.6699], ["La", 0.7515, 0.9914, 0.9289], ["N", 0.2209, 0.1909, 0.6733], ["La", 0.6813, 0.6743, 0.7566], ["Si", 0.1729, 0.1664, 0.6391], ["O", 0.3785, 0.7294, 0.7847], ["La", 0.1746, 0.6735, 0.8167], ["La", 0.3808, 0.3784, 0.7086], ["O", 0.8093, 0.4721, 0.9016], ["La", 0.3683, 0.6708, 0.8836], ["N", 0.6422, 0.8481, 0.6249], ["La", 0.632, 0.6673, 0.6546], ["La", 0.9226, 0.0942, 0.8565], ["La", 0.0949, 0.7475, 0.7225], ["La", 0.4555, 0.1395, 0.9237], ["O", 0.026, 0.5265, 0.6268], ["N", 0.8353, 0.8808, 0.6727], ["N", 0.8366, 0.9134, 0.9682], ["La", 0.404, 0.7488, 0.7071], ["O", 0.2233, 0.3859, 0.9618], ["Si", 0.6453, 0.3073, 0.7031], ["N", 0.3208, 0.0652, 0.8279], ["O", 0.6562, 0.3036, 0.9616], ["O", 0.4853, 0.9693, 0.9614], ["Si", 0.4882, 0.8352, 0.636], ["La", 0.9594, 0.3079, 0.7344], ["La", 0.4463, 0.2888, 0.8556], ["O", 0.8088, 0.233, 0.6252], ["O", 0.0315, 0.8558, 0.8106], ["La", 0.7703, 0.063, 0.6593], ["O", 0.1789, 0.3261, 0.736], ["N", 0.3421, 0.6742, 0.962], ["La", 0.8334, 0.3767, 0.8048], ["N", 0.1166, 0.444, 0.8103], ["O", 0.8161, 0.1909, 0.7722], ["N", 0.1369, 0.2823, 0.6248], ["O", 0.457, 0.6133, 0.7352], ["O", 0.9322, 0.0322, 0.7629], ["La", 0.6603, 0.542, 0.9282], ["Si", 0.5388, 0.3103, 0.7596], ["La", 0.0309, 0.6067, 0.9266], ["O", 0.4369, 0.1745, 0.7792], ["O", 0.5771, 0.6532, 0.865], ["N", 0.1511, 0.349, 0.8642], ["La", 0.0093, 0.9001, 0.9396]]}, "definitions": "The barrier for holes is the channel's valence edge less the insulator's, and that for electrons is the insulator's conduction edge less the channel's. By our own rule, the glass's valence edge passes over one filled level for every 20 anions, which in oxides usually puts it 0.2 to 0.7 eV under the highest, and with nitrogen can put it further. Its conduction edge passes over up to as many empty levels that are spread over fewer than ten atoms.", "run_times": ["r²SCAN and HSE06 on the channel's crystal (4 atoms): 11 s on 16 vCPUs (Intel Xeon).", "melt, quench and vibrations of the glass with PET-MAD, 6 runs (99 atoms): 1,996 to 2,167 s each on 4 vCPUs (AMD EPYC).", "r²SCAN relaxation of the glass in the DFT code, 6 runs (99 atoms): 148 to 774 s each on 16 vCPUs (AMD EPYC, Intel Xeon).", "levels of the glass in the DFT code, once with HSE06 and twice with dielectric-dependent PBE0, 6 runs (99 atoms): 191 to 621 s each on 16 vCPUs (AMD EPYC, Intel Xeon).", "melt and quench of the insulator on the channel with PET-MAD, 10 runs (287 atoms): 774 to 1,277 s each on 16 vCPUs (Intel Xeon).", "r²SCAN relaxation of the stack in the DFT code, 10 runs (377 atoms): 603 to 2,594 s each on 16 vCPUs (AMD EPYC, Intel Xeon)."]}